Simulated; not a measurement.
{"formula": "Sr2Au3Al5", "space_group": "Ibam", "property": "relaxed structure and formation energy", "method": {"name": "r²SCAN", "program": "our DFT code", "known_error": "On alloys and other crystals with few anions or none in our tests, it missed measured formation enthalpies by 0.05 eV per atom and volumes by 1.5% on average. Its competing phases and elements may have used any of our builds. Put on one zero, their energies agreed within 0.13 meV per atom in nine of ten, but about one magnetic run in fifty ended in another state."}, "notes": ["A learned potential took the relaxation's first steps, and DFT finished it. No distortion of lower symmetry was looked for, except any that an order of spins or orbitals brings, so the crystal may be unstable against one.", "The values with spin–orbit coupling rest on a further run, with no atom moved. All the others leave it out. In our tests on six compounds, our DFT code and VASP differed by 0.01 eV per atom on average in the coupling's effect on the formation energy.", "The hull is built from a list of measured and predicted phases of these elements, in the same method. Most of those were relaxed by a learned potential and then loosely by DFT, which in a few left the potential's cell as it was.", "In our tests the cohesive energies of 22 transition metals missed by 0.4 eV per atom on average, and a compound carries its elements' errors in proportion.", "The states at the Fermi level are averaged over about 0.1 eV.", "A label such as Au1 counts that element's sites, in the structure's order.", "The formation energy is relative to fcc Sr (ferromagnetic in r²SCAN, unlike the real metal; the moments lower that metal by about 8 meV per Sr atom), fcc Au and fcc Al.", "Our list of phases has no other structure of this formula, so none was compared."], "structure": {"cell": {"a": 10.969, "b": 12.367, "c": 6.259}, "sites": [["Sr", "8j", 0.2452, 0.3711, 0], ["Au", "4a", 0, 0, 0.25], ["Au", "8j", 0.1278, 0.6256, 0], ["Al", "4b", 0.5, 0, 0.25], ["Al", "8g", 0, 0.2482, 0.25], ["Al", "8j", 0.1368, 0.1159, 0]], "relaxed_in": "r²SCAN", "before_relaxation": {"source": "a calculated one from the Alexandria database", "space_group": "Ibam", "cell": {"a": 10.948, "b": 12.451, "c": 6.352}, "sites": [["Sr", "8j", 0.2458, 0.3713, 0], ["Au", "4a", 0, 0, 0.25], ["Au", "8j", 0.1277, 0.6253, 0], ["Al", "4b", 0.5, 0, 0.25], ["Al", "8g", 0, 0.2484, 0.25], ["Al", "8j", 0.1358, 0.1169, 0]]}}, "values": {"formation_energy_eV_per_atom": -0.616, "energy_above_hull_meV_per_atom": 4, "cohesive_energy_eV_per_atom": 3.8, "band_gap_eV": 0.0, "states_at_fermi_level_per_eV_per_atom": 0.39, "unenhanced_sommerfeld_coefficient_mJ_per_K2_per_mol_of_atoms": 0.93, "density_g_per_cm3": 7.05, "volume_Å3_per_atom": 21.22, "magnetic_order": "none", "formation_energy_with_spin_orbit_eV_per_atom": -0.641, "band_gap_with_spin_orbit_eV": 0.0, "states_at_fermi_level_with_spin_orbit_per_eV_per_atom": 0.4, "dimensions_of_bonding": 3, "is_polar": false, "nearest_neighbours_Å": {"Au–Al": 2.59, "Sr–Al": 3.29}, "neighbours": {"Sr": "10 Al at 3.29 to 3.53 Å and 6 Au at 3.34 to 3.58 Å", "Au1": "6 Al (4 at 2.60 and 2 at 3.07 Å), 2 Au at 3.13 Å and 4 Sr at 3.58 Å [distorted cuboctahedron]", "Au2": "5 Al (1 at 2.59, 2 at 2.61 and 2 at 2.62 Å) and 4 Sr (1 at 3.34, 2 at 3.38 and 1 at 3.40 Å)", "Al1": "4 Au at 2.61 Å, 4 Al (2 at 3.11 and 2 at 3.13 Å) and 4 Sr at 3.50 Å [distorted cuboctahedron]", "Al2": "3 Au (2 at 2.62 and 1 at 3.07 Å), 5 Al (2 at 2.72, 1 at 3.11 and 2 at 3.13 Å) and 4 Sr (2 at 3.46 and 2 at 3.53 Å) [distorted cuboctahedron]", "Al3": "3 Au (1 at 2.59 and 2 at 2.60 Å), 2 Al at 2.72 Å and 4 Sr (1 at 3.29, 1 at 3.37 and 2 at 3.39 Å)"}, "lowest_mixture_of_other_formulas": [{"formula": "SrAuAl3", "space_group": "I4mm", "share_of_atoms": 0.5, "formation_energy_eV_per_atom": -0.539, "structure_is_by_analogy": true}, {"formula": "SrAu2Al2", "space_group": "I4/mmm", "share_of_atoms": 0.5, "formation_energy_eV_per_atom": -0.701, "structure_is_from": "OQMD"}], "energy_above_that_mixture_meV_per_atom": 4}, "notes_on_the_results": {"notes": ["The relaxed crystal is itself among the listed phases, one from Alexandria.", "No lower state came from starting with parallel spins."]}, "run_times": {"relaxation_and_ground_state": ["The learned potential PET-MAD, first guess at the structure, which DFT may not use (20 atoms): 18 s on 4 vCPUs (Intel Xeon).", "Our DFT code, r²SCAN single point, 2 runs (20 atoms): 34 s (24 k-points, spin-polarised) and 42 s (96 k-points, light settings) on 4 vCPUs (Intel Xeon).", "Our DFT code, r²SCAN single point, 3 runs (20 atoms): from 9 s (256 k-points) to 11 s (96 k-points, spin-polarised, light settings) on 16 vCPUs (AMD EPYC), summing to 29 s.", "Our DFT code, r²SCAN relaxation, 2 runs (20 atoms): 10 s (96 k-points, 5 steps) and 16 s (256 k-points, 4 steps) on 16 vCPUs (AMD EPYC).", "Our DFT code, r²SCAN single point with band energies (20 atoms, 144 k-points, bands at 117 k-points): 18 s on 16 vCPUs (AMD EPYC).", "Our DFT code, r²SCAN single point with density of states (20 atoms, 45 k-points, 360-point k-mesh for the density of states): 40 s on 16 vCPUs (Intel Xeon).", "Our DFT code, r²SCAN+SOC single point with density of states (20 atoms, 45 k-points, 360-point k-mesh for the density of states): 53 s on 16 vCPUs (AMD EPYC).", "Together these used 51 vCPU-minutes."]}}